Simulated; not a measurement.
{"formula": "BaSnS2", "space_group": "P2_1/c", "property": "vacancy", "of": {"defect": "S vacancy", "site": ["S", "4e", 0.4221, 0.6605, 0.1061], "charge": 0}, "method": {"name": "r²SCAN+rVV10 supercell, relaxed in a fixed cell", "program": "dft", "known_error": "In 25 pure metals the vacancy's energy was 0.3 eV from the measured one on average and up to 1.1 eV off, and five vacancies other than O's in compounds with a gap were 0.2 to 1.1 eV too low; no alloy or metallic compound was checked, and of magnetic compounds only two oxides, whose O vacancies were 0.3 and 0.9 eV too high."}, "notes": ["It is in a supercell of 64 atoms that repeats every 12.5 Å.", "In the compound the chemical potential of S is at most its element's, and wherever it is lower, the vacancy costs less by as much.", "Only the neutral defect was calculated, though in a crystal with a gap a charged one may cost less.", "An element's sites are numbered in the order in which the structure lists them.", "The values leave out spin–orbit coupling.", "The remaining notes are on the crystal's structure and ground state.", "The gap in r²SCAN+rVV10 is typically 20 to 30% too narrow, by our tests."], "values": {"formation_energy_with_its_atom_put_in_its_element_eV": 2.72, "the_same_with_no_atom_moved_eV": 3.13, "element_as": "orthorhombic S₈ (space group Fddd)", "change_of_net_moment_muB": 0.0}, "structure": {"cell": {"a": 6.102, "b": 12.155, "c": 6.262, "beta": 97.26}, "sites": [["Ba", "4e", 0.063, 0.1188, 0.2594], ["Sn", "4e", 0.4527, 0.6317, 0.6979], ["S", "4e", 0.1311, 0.125, 0.7669], ["S", "4e", 0.4221, 0.6605, 0.1061]], "relaxed_in": "r²SCAN+rVV10", "starting_structure": "a measured one from the Crystallography Open Database"}, "ground_state": {"method": "r²SCAN+rVV10", "program": "dft", "energy_above_hull_meV_per_atom": 0, "magnetic_order": "none"}, "notes_on_the_results": {"notes": ["Of the sites that DFT relaxed, the cheapest is S2.", "Relaxing moves the nearest atoms: 2 Sn by 0.38 to 0.55 Å inwards. The only distance that shortens by 0.4 Å or more, to under 3.6 Å, is Sn–Sn, from 4.25 to 3.31 Å.", "The crystal's gap in r²SCAN+rVV10 is 2.02 eV, and the vacancy leaves 2.0 electrons in it, about 0.6 eV above the valence band.", "A learned potential (PET-OMat) gave DFT its first guesses, and found no other low minimum by pushing the atoms around this vacancy. From the undistorted crystal, DFT reached the same energy. Also relaxed: S1, 0.72 eV higher (its largest move is Sn's 0.40 Å and its highest filled level lies about 1.0 eV above the valence band)."]}, "run_times": {"this_property": ["The learned potential PET-OMat, relaxations of a supercell with a vacancy (63 atoms, 2 defect positions): 48 s on 16 vCPUs (Intel Xeon).", "r²SCAN+rVV10 relaxation in a fixed cell, 5 runs (5 k-points): from 25 s (63 atoms, 6 steps) to 71 s (63 atoms, 9 steps) on 16 vCPUs, summing to 3.1 min.", "r²SCAN+rVV10 single point, 12 runs: from 7 s (16 atoms, 48 k-points) to 84 s (63 atoms, 5 k-points, spin-polarised) on 16 vCPUs, summing to 7.5 min.", "r²SCAN+rVV10 single point (16 atoms, 20 k-points): 11 s on 4 vCPUs (Intel Xeon).", "Together these used 3.1 vCPU-hours.", "Its runs, timed or not, include those on the perfect crystal, but not any shared ones behind its element's energy."]}}